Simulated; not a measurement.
{"formula": "La3Ag2Sn", "space_group": "Cmmm", "property": "barrier to an atom's migration", "of": {"atom": "La", "mechanism": "vacancy", "path": "the easiest that leads in all three directions"}, "method": {"name": "r²SCAN in a supercell, on paths from nudged elastic bands in the learned potential PET-OMat", "program": "The DFT code, with UPET 0.3.1 and ASE 3.30 for the paths", "known_error": "For vacancies in eight pure metals in our tests, plain r²SCAN missed measured barriers by 0.12 eV on average."}, "notes": ["The barrier is the least energy, above the lowest form of one isolated vacancy, at which the hops that were found join into one network in three directions. The energy to make the vacancy, its binding to other defects, and zero-point motion are left out.", "The supercell has 54 atoms and repeats every 11.3 Å, with the crystal's lattice held. The vacancy is neutral, since the crystal is a metal.", "The potential's own figures come from structures that the learned potential PET-OMat relaxed and DFT didn't. The potential was trained on PBE.", "Only hops between La's own sites were tried, though in an alloy a path through another element's may be lower.", "PET-OMat takes no spins as input, and learned mostly from parallel ones.", "An element's sites are numbered in the order in which the structure lists them.", "The search follows a limited number of forms and hops, and can miss a lower path.", "Fixed settings of the search for hops, unless a run says otherwise: BFGS relaxes the defect's forms to 0.015 eV/Å or for 150 steps, whichever comes first. Each hop is first relaxed halfway along, in up to 5 of the roomiest ways past the atoms in between. Only hops that may bear on a barrier, and a few more, get a band, by one of those ways. Another way gets one only if its middle lies below that band's top, so a lower way can be missed. A band starts with 5 to 9 images between its ends, and has springs of 1 eV/Å² and the improved tangent. FIRE moves it to 0.3 eV/Å or for 25 steps, and then, with its top image climbing and looser limits for the others, to 0.04 eV/Å or for 80 steps. A band that passes a resting place is split there. A top image that hasn't settled is then moved on its own, by BFGS. A hop is given up if its ends relax to other places, if over 0.12 eV/Å is left on its top image, or if an atom jumps over 2.2 Å between images. In a larger cell BFGS relaxes each form and saddle to 0.01 eV/Å or for 110 steps, with a saddle kept from moving along its unstable mode, or along its band if none is found. It counts as lost there if its fastest atom's distance to one of its 4 nearest neighbours changes by over 0.3 Å. Any band still running 120 minutes into the search is stopped, and so is any relaxation at 180 minutes.", "Fixed settings of the denser bands in PET-OMat: up to 12 hops that still have no saddle, and may decide the easiest path or the barrier that was asked for, get such bands from two starts, and keep the lower. Those have 7 to 35 images between their ends, whatever number the run has set, and springs of 5 eV/Å². FIRE moves them whole for up to 250 steps, and only then do their top images climb, by BFGS. They are given up 220 minutes into the search, and in this potential the search's other two limits on time are 180 minutes longer than usual.", "Fixed settings of DFT's correction of a hop: it takes up to 10 quasi-Newton steps, which start from the potential's force constants and move no atom over 0.2 Å. They end once the next is predicted to change the energy by under 0.02 eV, or 0.06 after the last that is allowed, and that change is added. A saddle whose first forces reach 0.15 eV/Å (rms) is also tested by a step off it, if any step is left.", "The values leave out spin–orbit coupling."], "caution": "Some of these results are doubtful; see the notes after them.", "structure": {"cell": {"a": 5.294, "b": 15.944, "c": 4.119}, "sites": [["La", "2a", 0, 0, 0], ["La", "4i", 0, 0.333, 0], ["Ag", "4j", 0, 0.1713, 0.5], ["Sn", "2c", 0.5, 0, 0.5]], "relaxed_in": "r²SCAN", "starting_structure": "a calculated one from the Alexandria database"}, "values": {"barrier_in_all_three_directions_eV": 0.57, "hops_calculated_in_DFT": [{"between": "La2 and La1", "length_Å": 3.75, "direction": "in the ab plane", "saddle_above_the_lowest_form_eV": 0.43}, {"between": "La2 and La2", "length_Å": 3.74, "direction": "in the ab plane", "saddle_above_the_lowest_form_eV": 0.5}, {"between": "La2 and La2", "length_Å": 4.12, "direction": "along c", "saddle_above_the_lowest_form_eV": 0.57}], "energy_above_the_lowest_form_eV": {"La2": 0.0, "La1": 0.13}, "neighbours_of_the_moving_atom": {"at_the_limiting_saddle": "3 Ag at 3.07 to 3.14 Å and 1 Sn at 3.25 Å", "nearest_other_atom_there": "La at 4.19 Å", "nearest_Ag_there_had_they_not_moved": "2.48 to 2.65 Å", "nearest_Ag_when_it_is_on_its_lattice_site": "6 at 3.30 to 3.35 Å"}, "by_the_learned_potential_alone": {"barrier_in_all_three_directions_without_size_correction_eV": 0.68, "energies_along_the_limiting_hop_without_size_correction_eV": [0.0, 0.08, 0.31, 0.65, 0.68, 0.63, 0.31, 0.07, 0.0], "limiting_hop_bows_by_Å": 0.0}}, "ground_state": {"method": "r²SCAN", "program": "dft", "energy_above_hull_meV_per_atom": 72, "magnetic_order": "ferromagnetic", "kind_of_order_is_decided_in_this_method": false}, "notes_on_the_results": {"notes": ["As the potential relaxes it in this supercell, without DFT, the vacancy is lowest at La2. It is 0.15 eV higher at La1.", "The barrier isn't corrected for the strain between the defect and its periodic copies, which is often worth 0.1 eV. The potential's correction, from a cell of 324 atoms (20.2 Å), wasn't applied, since the potential misses r²SCAN's energy for a form or saddle here by over 0.2 eV. With the larger cell's energies, the potential's own barrier would go from 0.68 to 0.58 eV. No elastic band was run there, and its forms and saddles were only relaxed again, so one of them may have turned into another.", "The supercell's net moment is 5.1 μB with the vacancy at rest, and 4.8 at the saddle. Each was started from one pattern of spins, and other states of the spins or orbitals, which weren't searched, could shift the barrier.", "On the potential's vacancy and saddle, r²SCAN found forces of 0.06 eV/Å (rms). Relaxing them in r²SCAN moved atoms by up to 0.42 Å. That took 1 step for the vacancy and 4 steps for the saddle.", "Of 10 candidate hops, the potential has a finished band for 4. The search dropped 1 of the 10 beforehand, for lying over about 5 eV halfway or for sliding to another resting place. With no correction for the cell's size, it has the limiting hop's top at 0.68 eV. The lowest hop that this calculation left to the potential is one from La1 to La1, of 4.12 Å along c, with its top at 1.10 eV. Those with no finished band include one from La2 to La2, of 5.29 Å along a, whose roughly relaxed middle lies at 1.74 eV.", "The easiest path, which crosses the crystal along a, takes 0.43 eV, by a calculation that rests partly on structures which only the potential relaxed.", "In the supercell the potential has 0.68 eV for the saddle that limits its own easiest path, and on the same structures, with no atom moved, a second potential, MACE-MPA-0, has 0.69 eV.", "The remaining notes are on the crystal's structure and ground state.", "The magnetic order is undecided, since the lowest states are too close to rank with confidence. DFT often gives a metal weak moments that the real one lacks, so this one's may not be real."]}, "run_times": {"this_property": ["The learned potential PET-OMat, relaxations and nudged elastic bands for a vacancy's hops, then single points of the smaller cell in MACE-MPA-0 (53 atoms, at least 4 paths, minima and saddles relaxed again with 323 atoms): 2.9 min on 16 vCPUs (AMD EPYC).", "The learned potential PET-OMat, finite-difference Hessian to precondition DFT's steps, 5 runs (53 atoms): 19 to 40 s each on 4 vCPUs (AMD EPYC), summing to 2.7 min.", "r²SCAN single point, 18 runs (53 atoms, 32 k-points, spin-polarised): 73 s to 13 min each on 16 vCPUs, summing to 2.3 h.", "Together these used 37 vCPU-hours."]}}